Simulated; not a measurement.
{"formula": "Li3(N2H4)(BH4)3", "space_group": "P2_1", "property": "point defect", "of": {"defect": "H vacancy", "site_is_one_of": [["H", "2a", 0.0085, 0.9045, 0.0859], ["H", "2a", 0.0299, 0.829, 0.5098], ["H", "2a", 0.1004, 0.2897, 0.2745], ["H", "2a", 0.148, 0.6114, 0.0161], ["H", "2a", 0.1881, 0.5246, 0.7761], ["H", "2a", 0.1863, 0.8953, 0.7751], ["H", "2a", 0.2044, 0.4662, 0.4595], ["H", "2a", 0.1994, 0.1799, 0.4984], ["H", "2a", 0.2434, 0.343, 0.9755], ["H", "2a", 0.2704, 0.7711, 0.3363], ["H", "2a", 0.3241, 1.0073, 0.1942], ["H", "2a", 0.3149, 0.9682, 0.9379], ["H", "2a", 0.4424, 0.7576, 0.1434], ["H", "2a", 0.4392, 0.8718, 0.6072], ["H", "2a", 0.4469, 0.7268, 0.7739], ["H", "2a", 0.5052, 0.9047, 0.365]]}, "method": {"name": "r²SCAN supercell at one k-point, searched from several starting structures in PBEsol, corrected for its size, and set against HSE06's band edges", "program": "VASP 6.6.1, with our DFT code for the band edges and the permittivity, and pydefect 0.10.1 for the correction"}, "notes": ["Only the nearest neighbours are listed, so longer bonds may be left out.", "The remaining notes are on the crystal's structure and ground state.", "The gap in r²SCAN is typically 20 to 30% too narrow, by our tests."], "caution": "Some of these results are doubtful; see the notes after them.", "values": {"stable_charges": null, "transition_levels": null, "formation_energy_with_fermi_level_at_valence_band_top_eV": null, "formation_energy_with_fermi_level_in_mid_gap_eV": null}, "structure": {"cell": {"a": 7.466, "b": 6.889, "c": 7.644, "beta": 92.42}, "sites": [["Li", "2a", 0.0859, 0, 0.3126], ["Li", "2a", 0.2965, 0.4988, 0.2072], ["Li", "2a", 0.3015, 0.2614, 0.7359], ["B", "2a", 0.1191, 0.3188, 0.4322], ["B", "2a", 0.1425, 0.471, 0.9206], ["B", "2a", 0.3855, 0.8592, 0.2595], ["N", "2a", 0.3001, 0.9724, 0.8049], ["N", "2a", 0.4538, 0.8698, 0.7402], ["H", "2a", 0.0085, 0.9045, 0.0859], ["H", "2a", 0.0299, 0.829, 0.5098], ["H", "2a", 0.1004, 0.2897, 0.2745], ["H", "2a", 0.148, 0.6114, 0.0161], ["H", "2a", 0.1881, 0.5246, 0.7761], ["H", "2a", 0.1863, 0.8953, 0.7751], ["H", "2a", 0.2044, 0.4662, 0.4595], ["H", "2a", 0.1994, 0.1799, 0.4984], ["H", "2a", 0.2434, 0.343, 0.9755], ["H", "2a", 0.2704, 0.7711, 0.3363], ["H", "2a", 0.3241, 1.0073, 0.1942], ["H", "2a", 0.3149, 0.9682, 0.9379], ["H", "2a", 0.4424, 0.7576, 0.1434], ["H", "2a", 0.4392, 0.8718, 0.6072], ["H", "2a", 0.4469, 0.7268, 0.7739], ["H", "2a", 0.5052, 0.9047, 0.365]], "relaxed_in": "r²SCAN", "starting_structure": "a measured one from the Crystallography Open Database"}, "ground_state": {"method": "r²SCAN", "program": "our DFT code", "energy_above_hull_meV_per_atom": 94, "magnetic_order": "none"}, "notes_on_the_results": {"notes": ["By its imaginary polar vibration the perfect crystal would distort at 0 K, and these numbers are for the undistorted form.", "Charges from +3 to −1 were calculated, in a supercell of 96 atoms whose images lie 10.2 Å apart. There, at one mean-value k-point, away from Γ, VASP relaxed ten defect structures with PBEsol, and then, with r²SCAN, the best at each charge that the defect held. A relaxation stops, often at its first step in the second functional, once it is predicted to gain under 4 meV more in the first or 8 meV in the second, and that gain is counted. One that runs out of steps may have up to 50 meV left. The size correction (after Kumagai and Oba) uses a static permittivity taken as 4.9 to 6.1 by axis. In our DFT code's perturbation theory with r²SCAN a polar vibration is imaginary, at 66i cm⁻¹, so the crystal has no static permittivity of its own, and that vibration is taken as real and very soft. Of the 16 sites that H has, only three were calculated.", "The band edges are HSE06's, by our DFT code, 7.6 eV apart. Aligned by the mean electrostatic potential, HSE06's valence-band top lies 0.75 eV below r²SCAN's, and its conduction-band bottom 0.32 eV above r²SCAN's, whose gap is 6.51 eV with the supercell's settings. Unless it is said below, a deep level stays put while those edges move, so its depth changes by that edge's shift.", "The defect's levels aren't settled, since at a charge of +3 a run didn't finish or didn't settle, and at a charge of +2 the whole cell rearranged. Started from the same rearrangement, the perfect supercell gains nothing that matters in PBEsol, so the rearrangement is the defect's own, and reaches too far for this cell.", "The study goes on without counting those runs of the defect, so none of the numbers below is settled. That leaves no calculated state at a charge of +3 and +2, though one there may be stable. It may lie far lower, so any formation energy below may be far too high, and any charge beyond those that were calculated is a guess. As the Fermi level rises through the gap, the defect's charge goes from +1 to 0, then −1. (+1/0) lies 1.86 eV above the valence-band top and 5.71 eV below the conduction-band bottom. (0/−1) lies 4.61 eV above the valence-band top and 2.96 eV below the conduction-band bottom.", "At a charge of +1, its nearest N (at first 1.02 Å away) moves about 0.35 Å outwards. At a charge of 0, with one unpaired electron and 72% of the atoms' spin on one N, one H atom nearby moves 1.2 Å, to lie between two empty sites, and then has 1 N at 1.02 Å. At a charge of −1, its nearest N (at first 1.02 Å away) moves by under 0.05 Å on average.", "Formation energy, not settled: 1.55 eV with the Fermi level in mid-gap (−0.32 eV at the valence-band top and −1.42 eV at the conduction-band bottom), with a chemical potential, counted from the element at 0 K, of −0.03 eV for H, in equilibrium with solid BN from the Materials Project, solid LiH from the Materials Project and solid Li(NH₃)BH₄ from the Materials Project. By these energies the crystal can't form from H₂ and N₂ at 1000 K and 1 bar (−0.71 eV for H and −1.03 eV for N), so, of the growths that its competing phases allow, the one that needs the least of those gases is taken, whether or not it is the best. Where the energy is below zero, the defect would form until it had moved the Fermi level. These energies put the crystal 94 meV per atom above its competing phases of other formulas, so it is taken as level with them, which narrows the chemical potentials' range or fixes them.", "At a charge of −1 the defect can capture a hole from the valence-band top, which frees 4.61 eV. Its luminescence isn't settled, since its levels aren't, so these numbers are only for information. The atoms then move, by 3.8 amu^½ Å in mass-weighted distance, and give 1.99 eV to phonons, so the emission peaks at 2.62 eV. Of that relaxation, 0.50 eV is the correction for the cell's size, mostly for the ions' polarisation beyond it. The motion and its forces are only those within the cell. By the forces that set off that motion, the phonons' mean energy is 74 meV, and so the Huang–Rhys factor is 27. That makes the band 0.90 eV wide at half its height in the cold, and 0.96 eV at 300 K. The two states' parabolas cross 0.86 eV up, which is the classical barrier to capture without light. Any error in HSE06's gap passes into these energies.", "At a charge of +3 and +2 at least one starting structure didn't settle, or rearranged the whole cell, and is left out. It didn't settle on every site, so a lower one may have been missed.", "These further numbers aren't settled. A state at a charge of +2 isn't counted, since the whole cell rearranged. If it is counted, then by r²SCAN's own states, at +2, +1, 0 and −1, (+2/+1) lies 1.58 eV above the valence-band top.", "The remaining notes are on the crystal's structure and ground state.", "Its volume ends 6% smaller than in the measured structure from which it began, which is beyond the usual error."], "on_the_method": {"known_error": "This sort of defect wasn't checked systematically, but donors' levels deeper than 0.1 eV were 0.4 eV from measured ones on average, and anion vacancies' 0.6 eV; formation energies were 0.5 eV off for Schottky and Frenkel pairs, nearly all in halides, and a like calculation of neutral oxygen vacancies was 0.8 eV off."}}, "run_times": {"this_property": ["Our DFT code, r²SCAN single point (48 atoms, 24 k-points): 41 s on 4 vCPUs (Intel Xeon).", "Our DFT code, HSE06 single point with band energies (48 atoms, 3×3×3 k-mesh, bands at 2 k-points): 2.0 min on 16 vCPUs (Intel Xeon).", "Our DFT code, r²SCAN single point with band energies (48 atoms, 54 k-points, bands at 4 k-points): 11 s on 16 vCPUs (Intel Xeon).", "Our DFT code, r²SCAN DFPT Γ-point phonons, permittivity and Born charges with their ground state (48 atoms, 24 k-points, further k-points of its own for the field's response): 4.2 min on 16 vCPUs (Intel Xeon).", "pydefect, finite-size charge corrections, 11 runs: 2 s each on 4 vCPUs (AMD EPYC), summing to 22 s.", "Its runs, timed or not, include those on the perfect crystal, and any on an element, but not those behind its hull of competing phases."]}}